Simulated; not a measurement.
{"formula": "Cu2ZnHfS4", "space_group": "I-42m", "property": "refractive index and optical absorption", "method": {"name": "r²SCAN by independent particles, moved to HSE06's gap, without excitons, local fields, phonons or spin–orbit coupling", "program": "dft", "known_error": "In our tests on 54 crystals with direct gaps over 1.2 eV, it missed the refractive index measured below the gap by 3% on average, while Abbe numbers were about a quarter too high, and absorption near the edge was often only half the measured."}, "notes": ["The onsets share the error of HSE06's gap. In our tests on nine compounds of Cu with an early transition metal, HSE06 was usually too wide, by 0.3 eV on average, and in two such oxides of Ag it was within 0.25.", "Coordinates of k are in the reciprocal axes of the conventional cell.", "The remaining notes are on the crystal's structure and ground state.", "r²SCAN puts Cu's and Ag's filled d levels too high, so such a compound's gap is typically 0.6 to 1.1 eV too narrow, and can close."], "structure": {"cell": {"a": 5.451, "c": 10.617}, "sites": [["Cu", "4d", 0, 0.5, 0.25], ["Zn", "2a", 0, 0, 0], ["Hf", "2b", 0, 0, 0.5], ["S", "8i", 0.2445, 0.2445, 0.1306]], "relaxed_in": "r²SCAN", "starting_structure": "a calculated one from the Alexandria database"}, "values": {"refractive_index_at_long_wavelengths": 2.6, "electronic_permittivity": 6.77, "refractive_index_at_589_nm": 2.82, "refractive_index_at_589_nm_by_polarisation": {"across c": 2.79, "along c": 2.89}, "birefringence_at_long_wavelengths": 0.063, "birefringence_at_589_nm": 0.095, "abbe_number": null, "onset_of_direct_absorption_at_1_per_μm_eV": 2.77, "onset_above_band_gap_eV": 0.37, "onset_of_direct_absorption_at_10_per_μm_eV": 3.22, "direct_absorption_at_589_nm_per_μm": 0, "efficiency_of_an_ideal_solar_cell_0.5_μm_thick_by_direct_absorption_percent": 8.8}, "ground_state": {"method": "r²SCAN", "program": "dft", "energy_above_hull_meV_per_atom": 69, "magnetic_order": "none"}, "notes_on_the_results": {"notes": ["Every transition is moved up by 0.93 eV, which makes the least direct gap 2.40 eV, as in HSE06. That is also its band gap.", "The transition across r²SCAN's least direct gap, at the zone-boundary point k = (0, 0, 1), is weak: its Kane energy 2|p|²/m is 0.06 eV, as a mean over polarisations (0.09 across c and 0.00 along c). That is summed over the 2 transitions within about 0.03 eV of the lowest. The first transition at that point whose mean Kane energy is 1 eV or more lies 1.33 eV higher.", "Direct absorption that is under 1 per μm, but can still matter in a thick piece, begins at the least direct gap of 2.40 eV.", "Some polarisation reaches 1 per μm at 2.74 eV, and at 2.84 eV all of them do, a spread of 0.10 eV. By axis, it is first reached at 2.74 eV across c and 2.84 eV along c.", "Up to 9 eV, the mean ε₂, smoothed by 0.1 eV, has peaks of 11 at 3.9 eV, 5.8 at 6.1 eV and 7.3 at 7.1 eV.", "The mean index rises by 0.2257 from 656 to 486 nm, for an Abbe number of 8.1, which doesn't count, since the crystal absorbs at or near those wavelengths.", "Sunlight (AM1.5G) offers 7.5 mA/cm² above the band gap of 2.40 eV, of which a film 500 nm thick on a mirror, with no reflection at its front, absorbs 4.6. With only the radiative loss of a perfect absorber with that gap, a film's efficiency would be 8.8%."]}, "run_times": {"this_property": ["HSE06 single point with band energies (8 atoms, 5×5×5 k-mesh, bands at 7 k-points): 62 s on 16 vCPUs (AMD EPYC).", "r²SCAN single point with independent-particle optics, 2 runs (8 atoms, 5×5×5 k-mesh): 15 s (1 k-point for the optics, 17 empty bands) and 1.7 min (37 empty bands, k·p interpolation between the k-points) on 4 vCPUs (AMD EPYC).", "Together these used 24 vCPU-minutes."]}}